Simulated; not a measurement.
{"title": "HCl(g) → Cl* + H*, at an adatom and the nearest rest atom (bare Ga and bare Ga) on GaN(0001)-2×2 with Ga adatoms", "sort": "dissociative adsorption", "process": "epitaxy on GaN from the vapour, or its doping, pretreatment or contamination", "equation": "HCl(g) → Cl* + H*", "surface": "GaN(0001)-2×2 with Ga adatoms: the face that ends in Ga, with one adatom over a second-layer atom (the T4 site) and one rest atom in each 2×2 unit. It is clean. The site is an adatom and the nearest rest atom (Ga and Ga), which are bare. In the equation, * marks a group on the surface.", "molecules": ["hydrogen chloride"], "series": [{"series": "dissociative adsorption, as the reaction changes (crystal: GaN; face: (0001)-2×2 with metal adatoms; cover of the other sites: none; at an adatom and the nearest rest atom (bare Ga and bare Ga))", "what_changes": "the reaction", "here": "HCl(g) → Cl* + H*"}, {"series": "dissociative adsorption, as the crystal changes (reaction: HCl(g) → Cl* + H*; face: (0001)-2×2 with metal adatoms; cover of the other sites: none; site: an adatom and the nearest rest atom)", "what_changes": "the crystal", "here": "GaN, at an adatom and the nearest rest atom (bare Ga and bare Ga)"}, {"series": "dissociative adsorption, as the face changes (reaction: HCl(g) → Cl* + H*; crystal: GaN; cover of the other sites: none)", "what_changes": "the face", "here": "(0001)-2×2 with metal adatoms, at an adatom and the nearest rest atom (bare Ga and bare Ga)"}], "method": {"slab": "The slab has 8 atomic layers, and was built at the bulk's r²SCAN+rVV10 lattice constants. Its lowest two layers are held, as is the underside's ending of H on three dangling bonds in four and BF₃ on the fourth. The top's reconstruction and cover were chosen, and weren't tested against others. For this record DFT relaxed all but the 45 held atoms of the slab's 120 (Ga₅₁B₃N₄₈H₉F₉), in a periodic cell of 11.01 by 11.01 Å at 120° (1.05 nm²) that is 27.5 Å high.", "dft": "Plane-wave PAW DFT in our DFT code, with a cutoff of 570 eV (around which the plane waves fade out), a 2×2 mesh of k-points shifted from Γ by 0.5 and 0.5 of a step, Gaussian smearing of 0.02 eV and a dipole correction. Each gas is one molecule in a box, at the same cutoff. Structures were converged on r²SCAN+rVV10's own forces, to 0.03 eV/Å unless a doubt says otherwise, by our optimiser, in which a learned potential only chooses the next point. Each energy is then a single point with a search for lower electronic states, magnetic ones included. The values in HSE06-D3(BJ), rev-vdW-DF2 and RPBE are such single points on r²SCAN+rVV10's structures, and not those methods' own minima or saddles. RPBE has no dispersion term, so can put a state that dispersion binds, as it does a large adsorbed molecule, far too high.", "search": "Paths were searched with the potential PET-MAD (PET-MAD-S 1.6, learned from r²SCAN without spin), with D3(BJ) added. From 2 choices of reacting atoms it relaxed 100 poses with the bonds half made, tried to climb from 7 of them to saddles, and drove the bonds from 10 other starts, and found 8 paths, repeats included. The choices were of these sorts: Cl goes to the Ga adatom and H to the Ga rest atom; Cl goes to the Ga rest atom and H to the Ga adatom. 2 of the lowest paths were then tried in DFT. The record gives one that runs downhill from the gas if there is one, and otherwise the lowest, preferring those without side reactions. A lower path, or another reaction altogether, may exist. Any barrier between the gas and the path's start wasn't searched for in DFT.", "zero_point_terms": "They are harmonic, from the vibrations of 10 atoms at and around the reacting bonds, with all the others held. Each is for r²SCAN+rVV10's own states, and needn't suit a method whose value is between others.", "warnings": "The optimiser's points go through the program's interface for dynamics, which can warn of a trajectory's energy whenever the search jumps to an unrelated structure. A real change of electronic state at a given structure shows against its single point, and is then listed as a doubt."}, "known_errors": ["This sort of step missed our check against measurements. Against 3 measured activation energies of hydrides' and HCl's sticking on Si(001) and Ge(001), with zero-point terms added and the lowest of our mechanisms for each, r²SCAN+rVV10 was off by 0.33 eV on average (98% of their mean size), and too low in each. On the same structures the error was 0.26 eV (77%) in HSE06-D3(BJ), 0.21 eV (62%) in rev-vdW-DF2, 0.19 eV (57%) in RPBE. An apparent activation energy of sticking is only a rough measure of the saddle's energy from the gas.", "In 94 random steps of this kind, a second search with two to four times the tries found a path more than 0.1 eV lower, or one with no barrier, in 6, where barriers averaged 1.0 eV. Six slower ones hadn't ended, and neither search can find a mechanism that wasn't among its routes.", "On our structures, mostly of non-metals, VASP's single points repeated 133 of r²SCAN+rVV10's barriers to 0.008 eV on average (1% of their mean size), and 159 reaction energies to 0.012 eV (1%). A finer k-mesh moved such values by under 0.01 eV on average (under 1%), and by 0.17 eV at most.", "Energies are electronic ones, extrapolated to no smearing, with no zero-point, thermal or entropy terms and no spin–orbit coupling. They hold for this slab and coverage, and the slab's size wasn't varied for this case."], "doubts": ["Some of these results are doubtful; see the notes after them."], "reacting_bonds": {"site_and_mechanism": "Cl goes to the Ga adatom and H to the Ga rest atom", "bonds_to_form": ["Cl121–Ga119", "H122–Ga3"], "bonds_to_break": ["Cl121–H122"]}, "outcome": "No saddle was found, and the barrier is unknown. The path that ran downhill began 0.45 eV above the reactants apart, and the way there wasn't calculated.", "values": [{"quantity": "barrier", "definition": "No saddle was found, in r²SCAN+rVV10. The other methods didn't test that.", "eV": null}, {"quantity": "adsorption energy", "definition": "The energy of the adsorbed complex less that of the reactants apart. It's negative where the gas binds, before it reacts. Only places near the reacting sites were searched.", "eV": {"r²SCAN+rVV10": -0.26, "HSE06-D3(BJ)": -0.27, "rev-vdW-DF2": -0.19, "RPBE": -0.02}, "agreement": "The slab's 3 methods with dispersion agree on the sign, and span 0.08 eV, or 31% of r²SCAN+rVV10's value.", "zero_point_term_to_add_eV": {"r²SCAN+rVV10": 0.03}}, {"quantity": "reaction energy", "definition": "The energy of the path's end less that of the reactants apart. It's negative where the step releases energy. The product is the minimum in which this path ends, and may not be the lowest.", "eV": {"r²SCAN+rVV10": -2.06, "HSE06-D3(BJ)": -2.09, "rev-vdW-DF2": -1.83, "RPBE": -1.62}, "agreement": "The slab's 3 methods with dispersion agree on the sign, and span 0.26 eV, or 13% of r²SCAN+rVV10's value. RPBE, without dispersion, has the same sign as r²SCAN+rVV10.", "zero_point_term_to_add_eV": {"r²SCAN+rVV10": 0.05}}, {"quantity": "reaction energy to the lowest product found", "definition": "The same equation's energy, to the lowest product of this equation alone that DFT met in its search for paths, relaxed again. This case's series take this value. In it Ga3 is bonded to N15, N13, N17 and Cl121; Ga119 is bonded to H122, Ga1, Ga4 and Ga6; Cl121 is bonded to Ga3; H122 is bonded to Ga6 and Ga119.", "eV": {"r²SCAN+rVV10": -2.48, "HSE06-D3(BJ)": -2.5, "rev-vdW-DF2": -2.22, "RPBE": -1.66}, "agreement": "The slab's 3 methods with dispersion agree on the sign, and span 0.28 eV, or 11% of r²SCAN+rVV10's value. RPBE, without dispersion, has the same sign as r²SCAN+rVV10."}], "states": {"about": "All of these are r²SCAN+rVV10's, unless a key names another method. An atom's number is its place in the cell, and a bonded neighbour is any atom within about 1.3 times the sum of the covalent radii, which at a saddle can be a mere contact. Energies count from the surface before the step, with any arriving gas far away. Stiff vibrations are the harmonic ones above 1300 cm⁻¹, of the atoms around the reacting bonds alone. A slab's gap and edges are those of the whole thin slab at its k-points, surface states and underside included, so they aren't the material's own. Those points omit Γ, so they can overstate even the slab's gap, and serve only to compare states. Where a molecule has no bound empty level, its LUMO is a state of its box. The dipole is the whole cell's, and is positive where its positive end is on top.", "in_order": [{"state": "the surface before the step", "is": "a minimum", "bonded_neighbours_Å": {"Ga3": "N17 1.89, N13 1.89, N15 1.89", "Ga119": "Ga4 2.45, Ga6 2.45, Ga1 2.45"}, "bader_charges_e": {"Ga3": 1.59, "Ga119": 0.02}, "gap_eV": {"r²SCAN+rVV10": 1.21, "HSE06-D3(BJ)": 1.7}, "band_edges_from_the_vacuum_eV": {"r²SCAN+rVV10": {"highest_filled": -4.92, "lowest_empty": -3.71}, "HSE06-D3(BJ)": {"highest_filled": -5.01, "lowest_empty": -3.32}}, "dipole_e_Å": 1.11}, {"state": "the arriving gas", "is": "a molecule of HCl", "lengths_Å": {"Cl121–H122": 1.28}, "stiff_vibrations_per_cm": [2973], "bonded_neighbours_Å": {"Cl121": "H122 1.28", "H122": "Cl121 1.28"}, "bader_charges_e": {"Cl121": -0.29, "H122": 0.29}, "homo_lumo_gap_eV": {"r²SCAN+rVV10": 7.77, "HSE06-D3(BJ)": 8.29}}, {"state": "the adsorbed complex", "is": "a minimum off the path, the lowest that was found with the gas whole, which may lie at another site", "energy_eV": -0.26, "lengths_Å": {"Cl121–H122": 1.29, "Cl121–Ga119": 2.84, "H122–Ga119": 2.79}, "stiff_vibrations_per_cm": [2844], "bonded_neighbours_Å": {"Ga119": "Ga6 2.45, Ga4 2.45, Ga1 2.46", "Cl121": "H122 1.29", "H122": "Cl121 1.29"}, "bader_charges_e": {"Ga119": 0.05, "Cl121": -0.31, "H122": 0.33, "sum over the atoms from the gas": 0.02}, "gap_eV": {"r²SCAN+rVV10": 1.27, "HSE06-D3(BJ)": 1.76}, "dipole_e_Å": 1.23}, {"state": "the path's start", "is": "no minimum, but the point from which DFT's free relaxation began, as the potential's search placed it", "energy_eV": 0.45, "lengths_Å": {"Cl121–Ga119": 3.6, "H122–Ga3": 5.21, "Cl121–H122": 1.28}, "other_bonds_since_the_reactants": "Ga3–Ga119 formed, and Ga4–Ga119 parted"}, {"state": "the path's end", "is": "a minimum", "energy_eV": -2.06, "lengths_Å": {"Cl121–Ga119": 2.15, "H122–Ga3": 1.64, "Cl121–H122": 3.12}, "stiff_vibrations_per_cm": [1590], "bonded_neighbours_Å": {"Ga3": "H122 1.64, N17 1.95, N13 1.95, N15 1.96", "Ga119": "H122 1.93, Cl121 2.15, Ga6 2.49, Ga1 2.49", "Cl121": "Ga119 2.15", "H122": "Ga3 1.64, Ga119 1.93"}, "bader_charges_e": {"Ga3": 1.55, "Ga119": 0.66, "Cl121": -0.6, "H122": -0.44, "sum over the atoms from the gas": -1.04}, "gap_eV": {"r²SCAN+rVV10": 1.15, "HSE06-D3(BJ)": 1.65}, "dipole_e_Å": 0.67, "other_bonds_since_the_reactants": "Ga119–H122 formed, and Ga4–Ga119 parted"}]}, "structures": {"about": "Positions in Å of the reacting groups and the atoms that hold them, with the vacuum along +z. The slab is periodic in its plane, so two bonded atoms may be printed a cell apart. The minima and saddles are r²SCAN+rVV10's.", "the path's start": "Ga1 3.64 -0.01 16.62; Ga3 0.89 1.59 16.54; Ga6 3.64 3.19 16.62; N13 1.83 -0.01 15.76; N15 -0.94 1.59 15.83; N17 1.83 3.19 15.76; Ga119 2.66 1.59 18.28; Cl121 2.09 1.56 21.83; H122 0.82 1.70 21.75", "the path's end": "Ga1 3.63 0.03 16.61; Ga3 0.93 1.59 16.42; Ga6 3.63 3.15 16.61; N13 1.84 -0.01 15.75; N15 -0.93 1.59 15.82; N17 1.84 3.19 15.75; Ga119 3.12 1.59 18.49; Cl121 2.96 1.59 20.63; H122 1.25 1.59 18.03"}, "notes_on_the_results": {"doubts": ["Another proposed path, which might be lower, came to nothing in DFT. A fragment took another site first."]}, "run_times": ["relaxations with the learned potential PET-MAD and D3(BJ) (120 atoms): 30 s on 8 vCPUs (Intel Xeon).", "search for the step's paths with the learned potential PET-MAD and D3(BJ) (122 atoms): 2,700 s on 16 vCPUs (AMD EPYC).", "r²SCAN+rVV10 relaxation in our DFT code, with the learned potential PET-MAD choosing the steps, 5 runs (120 to 122 atoms): 82 to 160 s each on 16 vCPUs (AMD EPYC, Intel Xeon).", "r²SCAN+rVV10 single point in our DFT code, with a search for lower electronic states, 7 runs (120 to 122 atoms): 193 to 645 s each on 16 vCPUs (AMD EPYC, AMD EPYC 9755, Intel Xeon).", "r²SCAN+rVV10 relaxation of a molecule in our DFT code, with the learned potential PET-MAD choosing the steps (2 atoms): 20 s on 8 vCPUs (Intel Xeon).", "r²SCAN+rVV10 single point of a molecule in our DFT code, with a search for lower electronic states (2 atoms): 26 s on 8 vCPUs (Intel Xeon).", "r²SCAN+rVV10 search for saddles and their ends in our DFT code, with the learned potential PET-MAD choosing the steps (122 atoms): 7,600 s on 16 vCPUs (Intel Xeon).", "search for the lowest product with the learned potential PET-MAD and D3(BJ) (122 atoms): 217 s on 16 vCPUs (Intel Xeon).", "rev-vdW-DF2 single point in our DFT code, with a search for lower electronic states, 2 runs (120 to 122 atoms): 223 to 338 s each on 16 vCPUs (AMD EPYC, Intel Xeon).", "RPBE single point in our DFT code, with a search for lower electronic states, 2 runs (120 to 122 atoms): 200 to 342 s each on 16 vCPUs (AMD EPYC, Intel Xeon).", "HSE06-D3(BJ) single point in our DFT code, with a search for lower electronic states (122 atoms): 28 s on one H100.", "rev-vdW-DF2 single point of a molecule in our DFT code, with a search for lower electronic states (2 atoms): 41 s on 8 vCPUs (Intel Xeon).", "RPBE single point of a molecule in our DFT code, with a search for lower electronic states (2 atoms): 18 s on 8 vCPUs (Intel Xeon).", "HSE06-D3(BJ) single point of a molecule in our DFT code, with a search for lower electronic states (2 atoms): 38 s on 8 vCPUs (Intel Xeon).", "HSE06-D3(BJ) single point in our DFT code, with a search for lower electronic states (120 atoms): 27 s on one H200.", "rev-vdW-DF2 single points on 2 structures in our DFT code, with a search for lower electronic states (122 atoms): 354 s on 16 vCPUs (AMD EPYC).", "RPBE single points on 2 structures in our DFT code, with a search for lower electronic states (122 atoms): 864 s on 16 vCPUs (Intel Xeon).", "HSE06-D3(BJ) single points on 2 structures in our DFT code, with a search for lower electronic states (122 atoms): 1,878 s on 16 vCPUs (Intel Xeon).", "r²SCAN+rVV10 force constants by finite differences in our DFT code, 3 runs (120 to 122 atoms): 983 to 2,351 s each on 16 vCPUs (AMD EPYC, Intel Xeon).", "r²SCAN+rVV10 force constants by finite differences in our DFT code (2 atoms): 137 s on 8 vCPUs (Intel Xeon)."]}